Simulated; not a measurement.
{"material": "amorphous SiO₂/largely crystalline HfO₂ with an oxide layer of 50% Ba and 50% Sc", "family": "dipole layers between amorphous silica and largely crystalline hafnia", "design": {"dopant": "Sc", "codopant": "Ba", "share": 50}, "added_cations_1e14_per_cm2": {"Ba": 3.63, "Sc": 3.63}, "method": "Learned potentials made this structure. NEP89 quenched the two films, and PET-MAD relaxed them, and then, with every mass set to 25 u, melted the middle of the stack at 5000 K, held it at 3200 K for 4.5 ps, cooled it to 1400 K in 9 ps and then to 100 K, and relaxed it. r²SCAN at 500 eV (PAW, Γ point, dipole correction) then relaxed it for up to 12 steps, towards 0.12 eV/Å. Atoms tagged 0 stayed where the potentials put them, and those tagged 2 moved as one body. The undoped stacks' and crystalline oxides' values were calculated beforehand in the DFT code, with the same PAW files. A threshold shift is the vacuum step of a blank, which is the same stack with a layer of HfO₂, less this stack's.", "check_against_measurements": "This method missed its check: for six elements, differences between mean shifts were 0.32 V off, where 0.25 was allowed and predicting no change gives 0.44. That supports a large change's direction, and not its size. The other quantities are unchecked. No measured shift was compared for Ba. Measured with Sc alone, in other stacks: −0.05 V for a whole film of its oxide, with fixed charge taken out (Adachi et al., ECS Transactions 11(4), 157, 2007).", "limits": "There is no silicon channel, gate metal or fixed charge, and the layer was put at the interface by hand. The potentials have no explicit long-range electrostatics. PET-MAD's energies favour large dipoles more than r²SCAN's do, so it probably exaggerates differences between layers. The slab's free faces can set its gap. The melt's height is fixed by an assumed volume for each oxide, which the added thickness mostly repeats.", "note": "This is one small glass. Its step scatters from glass to glass by 0.6 to 1.2 V, depending on the layer, so only the mean of many is a prediction. A state's shares are as the DFT code divides it among the atoms, and another division would give other shares.", "zero_of_the_shifts": "The blank only adds HfO₂ to HfO₂, which should shift nothing, yet its vacuum step lies 0.26 ± 0.05 V from that of the stack with no layer, for an unknown cause. So the zero of these shifts is unsure by about that much, and those from the blank were mostly more negative than the measured ones.", "threshold_shift_of_all_cells_V": {"mean": -0.88, "standard_error": 0.081, "cells": 128, "mean_from_the_stack_with_no_layer": -0.615}, "r2SCAN": {"vacuum_step_hafnia_less_silica_eV": 0.112, "slab_gap_eV": 3.817, "highest_filled_state_shares": {"Si": 0.0, "O": 0.95, "Hf": 0.04, "Ba": 0.0, "Sc": 0.0}, "lowest_empty_state_shares": {"Si": 0.19, "O": 0.66, "Hf": 0.02, "Ba": 0.09, "Sc": 0.04}, "threshold_shift_V": -1.953, "largest_force_left_eV_per_angstrom": 0.084, "dopants": {"Ba": {"effective_coordination_number": 5.25, "oxygen_bond_angstrom": 2.681, "share_of_its_oxygens_on_Si": 0.54, "share_of_its_oxygens_on_Hf": 0.58}, "Sc": {"effective_coordination_number": 5.03, "oxygen_bond_angstrom": 2.108, "share_of_its_oxygens_on_Si": 0.33, "share_of_its_oxygens_on_Hf": 0.72}}, "Si_O_Si_bridges": 44, "oxygens_on_one_Si": 9, "O_O_bonds": 0}, "structure_from_the_learned_potentials": {"cell_angstrom": [10.5, 10.5, 29.0], "elements": "Si O O O O Si Si O O O Si O Si O O Si Si O Si Si O O O O O O O Si O O Si O O O O O O O Si O Si Si O O Si O Si O O O O Si O O O O Si O O O Si O O Si O O Si O O Si Si Si O O O O Hf O O Hf Hf O O O O O Hf O O O O O Hf O O O Hf O O O O O O Hf O O Hf Hf Hf O O O O O Hf O O Hf Hf Hf O O Hf O O Hf O O O O Hf Hf O O Hf O Hf O Hf Hf O Hf Hf O O Ba O Sc O O Ba Sc O Sc O O Sc Ba O O O Ba", "tags": "111110100100100011010101010011010011110010011010100100100001111001011011112111211211121112121122212211112122121221111112222221212122112222122222111111111111111111", "positions_angstrom": [[0.56, 1.422, 11.553], [6.313, 9.456, 11.941], [1.26, 7.833, 10.932], [6.256, 2.176, 14.715], [4.342, 6.199, 12.771], [1.683, 9.349, 5.809], [9.122, 6.978, 9.51], [3.358, 4.165, 8.404], [4.925, 0.256, 5.566], [8.075, 8.012, 10.186], [9.61, 0.079, 5.993], [5.833, 0.377, 8.033], [3.624, 2.3, 11.478], [0.012, 7.313, 8.685], [5.95, 8.423, 5.237], [5.747, 9.278, 8.303], [8.596, 1.606, 9.853], [1.96, 2.217, 11.72], [7.364, 8.308, 6.081], [5.386, 3.246, 13.834], [2.105, 6.207, 7.652], [1.302, 5.22, 9.793], [8.967, 1.576, 5.815], [0.982, 1.473, 15.617], [4.511, 8.769, 7.357], [4.709, 0.952, 11.509], [7.072, 8.589, 7.664], [4.584, 9.181, 5.763], [8.016, 0.082, 10.112], [3.385, 9.27, 11.386], [1.116, 0.447, 8.114], [4.05, 2.573, 13.17], [8.209, 4.13, 6.505], [3.106, 8.949, 5.085], [1.831, 5.632, 12.166], [3.938, 4.008, 11.259], [7.985, 2.585, 10.946], [7.477, 8.415, 16.055], [8.014, 2.541, 6.737], [8.266, 6.064, 8.405], [4.361, 6.09, 14.451], [0.682, 6.831, 7.28], [0.907, 7.991, 6.202], [0.962, 10.334, 11.86], [6.364, 7.28, 16.441], [1.533, 2.036, 8.099], [7.824, 9.348, 11.184], [8.243, 2.182, 8.309], [6.598, 3.759, 12.877], [2.145, 10.183, 7.12], [6.48, 2.259, 6.329], [1.837, 9.348, 10.88], [10.131, 0.107, 7.55], [10.202, 5.732, 6.624], [10.06, 1.66, 12.791], [7.892, 6.78, 5.912], [8.597, 5.654, 6.856], [3.987, 2.076, 7.139], [8.492, 9.428, 5.673], [9.72, 6.171, 10.844], [3.422, 5.496, 11.644], [3.61, 6.218, 10.136], [10.247, 1.553, 10.126], [5.31, 1.259, 6.77], [0.48, 10.253, 5.114], [3.557, 2.055, 9.775], [3.064, 2.584, 8.337], [1.545, 10.102, 9.473], [5.315, 9.095, 9.8], [2.675, 5.5, 8.972], [4.895, 9.891, 11.168], [0.858, 6.262, 10.966], [0.047, 2.566, 20.103], [3.646, 10.475, 20.257], [1.953, 9.215, 22.101], [1.069, 8.89, 14.127], [9.658, 1.488, 16.281], [0.201, 6.465, 15.638], [8.952, 9.215, 22.099], [1.675, 8.043, 15.742], [2.028, 6.674, 19.707], [3.704, 8.888, 23.913], [3.644, 5.241, 20.238], [0.348, 7.818, 20.066], [1.92, 0.041, 18.292], [1.949, 1.242, 21.899], [0.198, 3.987, 18.687], [9.117, 3.141, 15.085], [1.903, 5.167, 18.241], [5.452, 3.963, 22.099], [8.643, 0.564, 14.799], [8.953, 3.967, 22.103], [5.301, 6.36, 19.576], [3.782, 7.732, 19.762], [3.702, 1.196, 23.854], [0.202, 6.448, 23.864], [3.704, 10.328, 22.383], [7.023, 2.364, 19.281], [7.203, 6.447, 23.859], [1.954, 3.966, 22.098], [0.209, 5.284, 20.296], [9.347, 0.351, 18.023], [1.877, 7.949, 18.01], [5.5, 1.076, 19.722], [0.205, 3.637, 23.912], [7.221, 5.843, 20.111], [5.452, 7.742, 23.489], [0.202, 10.33, 22.384], [9.152, 7.183, 16.67], [7.201, 3.637, 23.914], [0.206, 0.041, 20.25], [0.202, 8.89, 23.912], [8.95, 1.243, 21.902], [5.054, 0.212, 17.975], [3.488, 3.839, 18.313], [4.86, 4.556, 14.727], [3.804, 2.442, 19.686], [8.793, 1.417, 19.674], [9.114, 6.622, 19.821], [8.952, 7.743, 23.49], [8.954, 6.494, 21.905], [3.704, 6.446, 23.861], [5.452, 2.491, 23.489], [5.45, 1.242, 21.903], [0.202, 1.196, 23.856], [1.905, 1.364, 19.839], [7.201, 8.888, 23.914], [3.169, 9.57, 16.183], [5.45, 6.49, 21.906], [5.494, 7.638, 17.781], [8.953, 2.491, 23.488], [1.952, 7.744, 23.493], [9.517, 5.631, 18.082], [9.282, 2.855, 17.797], [0.203, 5.082, 22.39], [5.454, 9.213, 22.097], [3.704, 5.08, 22.388], [7.203, 1.195, 23.86], [0.19, 9.256, 18.592], [7.203, 5.078, 22.387], [1.951, 6.494, 21.908], [1.953, 2.491, 23.485], [7.204, 10.329, 22.386], [3.702, 3.637, 23.913], [3.814, 2.712, 16.69], [1.213, 4.264, 14.771], [7.382, 6.033, 16.535], [8.173, 2.339, 13.599], [2.901, 6.393, 15.042], [1.668, 2.618, 18.144], [6.887, 3.631, 16.964], [10.132, 10.082, 13.635], [8.885, 8.106, 18.509], [2.629, 1.092, 16.666], [5.395, 7.16, 15.097], [5.11, 4.99, 18.146], [3.691, 9.21, 18.341], [6.616, 4.517, 10.532], [10.424, 8.891, 16.546], [7.24, 0.051, 20.282], [8.87, 9.292, 12.368], [5.834, 10.236, 15.365]]}, "structure_after_r2SCAN": {"cell_angstrom": [10.5, 10.5, 29.0], "elements": "Si O O O O Si Si O O O Si O Si O O Si Si O Si Si O O O O O O O Si O O Si O O O O O O O Si O Si Si O O Si O Si O O O O Si O O O O Si O O O Si O O Si O O Si O O Si Si Si O O O O Hf O O Hf Hf O O O O O Hf O O O O O Hf O O O Hf O O O O O O Hf O O Hf Hf Hf O O O O O Hf O O Hf Hf Hf O O Hf O O Hf O O O O Hf Hf O O Hf O Hf O Hf Hf O Hf Hf O O Ba O Sc O O Ba Sc O Sc O O Sc Ba O O O Ba", "tags": "111110100100100011010101010011010011110010011010100100100001111001011011112111211211121112121122212211112122121221111112222221212122112222122222111111111111111111", "positions_angstrom": [[0.496, 1.363, 11.548], [6.288, 9.402, 11.917], [1.256, 7.796, 10.891], [6.093, 1.897, 14.683], [4.292, 6.012, 12.764], [1.683, 9.349, 5.809], [9.117, 6.978, 9.505], [3.358, 4.165, 8.404], [4.925, 0.256, 5.566], [8.058, 8.002, 10.164], [9.61, 0.079, 5.993], [5.833, 0.377, 8.033], [3.573, 2.228, 11.428], [0.012, 7.313, 8.685], [5.95, 8.423, 5.237], [5.747, 9.278, 8.303], [8.545, 1.582, 9.842], [1.898, 2.168, 11.635], [7.364, 8.308, 6.081], [5.277, 3.019, 13.835], [2.105, 6.207, 7.652], [1.28, 5.215, 9.755], [8.967, 1.576, 5.815], [0.648, 0.62, 15.248], [4.511, 8.769, 7.357], [4.694, 0.902, 11.46], [7.072, 8.589, 7.664], [4.584, 9.181, 5.763], [7.911, 0.072, 10.058], [3.369, 9.226, 11.389], [1.116, 0.447, 8.114], [3.922, 2.46, 13.112], [8.209, 4.13, 6.505], [3.106, 8.949, 5.085], [1.78, 5.542, 12.123], [3.893, 3.921, 11.204], [7.951, 2.567, 10.931], [7.218, 8.074, 15.924], [8.014, 2.541, 6.737], [8.266, 6.064, 8.405], [4.169, 5.795, 14.418], [0.682, 6.831, 7.28], [0.907, 7.991, 6.202], [0.962, 10.291, 11.884], [6.104, 6.964, 16.329], [1.533, 2.036, 8.099], [7.801, 9.346, 11.15], [8.243, 2.182, 8.309], [6.521, 3.537, 12.922], [2.145, 10.183, 7.12], [6.48, 2.259, 6.329], [1.819, 9.314, 10.879], [10.131, 0.107, 7.55], [10.202, 5.732, 6.624], [10.026, 1.675, 12.78], [7.892, 6.78, 5.912], [8.597, 5.654, 6.856], [3.987, 2.076, 7.139], [8.492, 9.428, 5.673], [9.697, 6.15, 10.83], [3.361, 5.39, 11.613], [3.598, 6.183, 10.15], [10.188, 1.458, 10.114], [5.31, 1.259, 6.77], [0.48, 10.253, 5.114], [3.546, 1.985, 9.738], [3.064, 2.584, 8.337], [1.535, 10.084, 9.472], [5.287, 9.045, 9.781], [2.675, 5.5, 8.972], [4.876, 9.841, 11.148], [0.835, 6.234, 10.956], [-0.239, 1.994, 19.876], [3.286, 9.884, 19.964], [1.564, 8.593, 21.809], [0.905, 8.374, 13.823], [9.435, 1.0, 16.195], [-0.086, 5.951, 15.326], [8.562, 8.593, 21.808], [1.377, 7.52, 15.499], [1.658, 6.081, 19.441], [3.314, 8.267, 23.622], [3.242, 4.644, 19.954], [-0.019, 7.219, 19.8], [1.556, -0.531, 18.027], [1.56, 0.62, 21.608], [-0.187, 3.41, 18.428], [9.041, 2.77, 15.139], [1.509, 4.578, 17.944], [5.063, 3.341, 21.808], [8.409, 0.276, 14.676], [8.564, 3.345, 21.811], [4.909, 5.789, 19.348], [3.386, 7.15, 19.517], [3.313, 0.574, 23.562], [-0.188, 5.826, 23.572], [3.315, 9.706, 22.091], [6.606, 1.821, 19.111], [6.813, 5.825, 23.567], [1.564, 3.344, 21.806], [-0.187, 4.695, 20.007], [9.001, -0.229, 17.799], [1.524, 7.374, 17.748], [5.122, 0.506, 19.454], [-0.184, 3.015, 23.621], [6.846, 5.222, 19.787], [5.063, 7.12, 23.198], [-0.188, 9.708, 22.092], [8.866, 6.658, 16.362], [6.812, 3.015, 23.623], [-0.178, -0.554, 19.973], [-0.188, 8.268, 23.621], [8.561, 0.621, 21.611], [4.646, -0.281, 17.67], [3.089, 3.292, 17.938], [4.771, 4.317, 14.73], [3.348, 1.855, 19.286], [8.408, 0.842, 19.444], [8.737, 6.03, 19.526], [8.562, 7.121, 23.198], [8.564, 5.872, 21.614], [3.314, 5.824, 23.57], [5.062, 1.869, 23.197], [5.061, 0.62, 21.611], [-0.187, 0.574, 23.564], [1.5, 0.804, 19.555], [6.811, 8.266, 23.622], [2.843, 9.015, 15.958], [5.061, 5.868, 21.614], [5.271, 7.168, 17.712], [8.563, 1.869, 23.197], [1.562, 7.122, 23.201], [9.131, 5.038, 17.766], [8.822, 2.241, 17.763], [-0.186, 4.46, 22.098], [5.064, 8.591, 21.806], [3.314, 4.458, 22.096], [6.814, 0.574, 23.568], [-0.159, 8.669, 18.34], [6.814, 4.457, 22.096], [1.562, 5.872, 21.617], [1.563, 1.87, 23.194], [6.814, 9.708, 22.094], [3.313, 3.016, 23.621], [3.302, 2.24, 16.259], [1.082, 3.711, 14.551], [7.047, 5.66, 16.217], [8.074, 2.08, 13.598], [2.657, 5.918, 14.912], [1.157, 1.999, 17.71], [6.693, 3.306, 16.916], [10.213, 9.865, 13.67], [8.567, 7.521, 18.222], [2.302, 0.481, 16.396], [5.054, 6.978, 15.058], [4.666, 4.484, 17.849], [3.33, 8.663, 18.12], [6.637, 4.575, 10.73], [10.116, 8.378, 16.252], [6.845, -0.546, 19.971], [8.877, 9.34, 12.285], [5.624, 9.9, 15.162]]}, "run_times": ["melt and quench of 2 cells with the learned potential PET-MAD, 64 runs (162 atoms): 1,989 to 7,762 s each on 4 vCPUs (AMD EPYC, Intel Xeon).", "r²SCAN relaxation, 128 runs (162 atoms): 109 to 644 s each on 16 vCPUs (AMD EPYC, Intel Xeon).", "HSE06 single point, 4 runs (162 atoms): 524 to 730 s each on 16 vCPUs (AMD EPYC)."]}